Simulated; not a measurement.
{"formula": "AgSb2F12", "space_group": "P-1", "property": "effective masses", "method": {"name": "r²SCAN+rVV10 without spin–orbit coupling or phonons, as the bare bands' conductivity masses, averaged over each edge's carriers at 300 K", "program": "The DFT code and BoltzTraP2 26.3.1"}, "notes": ["A carrier's mass is the harmonic mean over directions.", "The distance to the next band is the least at one k-point, among the states within 0.1 eV of the edge.", "Spin–orbit coupling on its heavy atoms can change the masses markedly.", "The moments are held in their order, which a real crystal may have lost at 300 K. Another order, even of nearly the same energy, can halve or double a heavy mass.", "Values are capped at 50 mₑ. A heavier mass is only rough, and the interpolation's noise can make it far too light.", "The remaining notes are on the crystal's structure and ground state.", "Without a U, the gap in r²SCAN+rVV10 of a compound with moments on an open d shell can be several times too narrow.", "r²SCAN+rVV10 can choose the wrong magnetic order, or give one to a crystal that really has none."], "caution": "Some of these results are doubtful; see the notes after them.", "values": {"electron_mass_mₑ": "over 50", "electron_masses_by_direction_mₑ": {"at 9° from b": "over 50", "at 40° from the normal to the bc plane": "over 50", "at 33° from the normal to the ab plane": "over 50"}, "electron_mass_within_layers_mₑ": "over 50", "electron_density_of_states_mass_mₑ": 26, "effective_density_of_conduction_states_at_300_K_per_cm3": 3.4e+21, "distance_to_the_next_conduction_band_of_its_spin_eV": 3.24, "hole_mass_mₑ": 26, "hole_masses_by_direction_mₑ": {"at 34° from the normal to the ac plane": 9.1, "at 23° from c": "over 50", "at 42° from a": "over 50"}, "hole_mass_within_layers_mₑ": 18, "hole_density_of_states_mass_mₑ": 15, "effective_density_of_valence_states_at_300_K_per_cm3": 1.4e+21, "distance_to_the_next_valence_band_of_its_spin_eV": 0.25}, "structure": {"cell": {"a": 5.009, "b": 5.343, "c": 8.516, "alpha": 76.8, "beta": 89.73, "gamma": 68.05}, "sites": [["Ag", "1a", 0, 0, 0], ["Sb", "2i", 0.2392, 0.5262, 0.7273], ["F", "2i", 0.1508, 0.2515, 0.2742], ["F", "2i", 0.1736, 0.2761, 0.6275], ["F", "2i", 0.1991, 0.2896, 0.9353], ["F", "2i", 0.3068, 0.7428, 0.8704], ["F", "2i", 0.3091, 0.7526, 0.546], ["F", "2i", 0.3623, 0.6955, 0.2214]], "relaxed_in": "r²SCAN+rVV10", "starting_structure": "a measured one from the Crystallography Open Database"}, "ground_state": {"method": "r²SCAN+rVV10", "program": "dft", "energy_above_hull_meV_per_atom": 0, "magnetic_order": "antiferromagnetic", "kind_of_order_is_decided_in_this_method": false}, "notes_on_the_results": {"notes": ["Electrons: 150 mₑ at 9° from b, 480 at 40° from the normal to the bc plane and 1500 at 33° from the normal to the ab plane, with a harmonic mean of 320. Within the layers the mass runs from 150 mₑ at 9° from b to 600 at 10° from the normal to the bc plane, with a harmonic mean of 240. Their density-of-states mass, with all bands and valleys, is 26.1 mₑ. At the edge's own wavevector, the next band of its spin lies 4.42 eV higher. Among the states within 0.1 eV of the edge, that vertical distance falls to about 3.24 eV.", "Holes: 9.08 mₑ at 34° from the normal to the ac plane, 170 at 23° from c and 660 at 42° from a, with a harmonic mean of 25.5. Within the layers the mass runs from 9.09 mₑ at 35° from the normal to the ac plane to 390 at 33° from a, with a harmonic mean of 17.8, or 15.4 with the heavier counted as 50. Their density-of-states mass, with all bands and valleys, is 14.9 mₑ. At the edge's own wavevector, the next band of its spin lies 0.33 eV lower. Among the states within 0.1 eV of the edge, that vertical distance falls to about 0.25 eV.", "The gap of these bands, 1.14 eV, is well under HSE06's, 3.05, so their edges may be other states than the real ones, or have other shapes.", "The magnetic cell is twice as large as the crystal's primitive cell. That folds the bands, so the next band can be the same one, brought from another wavevector.", "The remaining notes are on the crystal's structure and ground state.", "Its volume ends 7% smaller than in the measured structure from which it began. The calculation leaves out thermal and zero-point expansion.", "The magnetic order is undecided, since the lowest states are too close to rank with confidence.", "The gap depends on the order: in r²SCAN+rVV10 and on the same k-points, another state, with a net moment of 1.0 μB per formula unit, has a gap that is 0.10 eV narrower."], "on_the_method": {"known_error": "We have no test on magnets or on bands as narrow as its electrons' and holes', whose masses depend strongly on the functional, and whose real carriers often hop as small polarons."}}, "run_times": {"this_property": ["r²SCAN+rVV10 single point with band energies, 7 runs (30 atoms, 112 k-points, spin-polarised): from 48 s (bands at 2 k-points) to 87 s (bands at 71 k-points) on 16 vCPUs, summing to 7.8 min.", "BoltzTraP2, band interpolation and Boltzmann transport (30 atoms, 8 bands, 116 irreducible k-points): 4 s on 4 vCPUs (Intel Xeon).", "Together these used 2.1 vCPU-hours."]}}